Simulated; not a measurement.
{"formula": "Ca2MgAl", "space_group": "P4/mmm", "property": "orbital make-up of the electronic states", "method": {"name": "r²SCAN, with Löwdin's projections of the states", "program": "our DFT code", "known_error": "In our tests on 61 crystals, our DFT code and VASP agreed within 0.05 eV on a centre and 1 point on a share nine times in ten, but another choice of orbitals often changes a share by 10 to 60% of itself, and typically moves a centre by 0.1 eV, or by 0.3 for an early metal's d and 0.7 for a metal's p."}, "notes": ["Our DFT code projects the states on free atoms' orbitals, made orthogonal by Löwdin's method, and our own script averages over energy, so counts and shares are approximate.", "A shell's centre is the mean energy of the middle 80% of its filled states, over all its element's atoms, and its marks are the means around their 10% and 90% points. Its count includes its share of the bonds, so a formally empty shell has one too.", "Energies are from the Fermi level, and states are counted down to −17 eV. A shell may have gaps between its marks, so its centre is a mean and needn't be a level. Weight in a distant band can pull a mark far out, and the centre too.", "Densities of states are of both spins, and are converged to about 5%, except beside narrow peaks and in dips. Those at the Fermi level are averaged over about 0.1 eV, so beside a steep edge they take in its tail.", "The rest of the states lies in shells that aren't named, such as most elements' outer s, or in no orbital, as between the atoms. Most metals' empty p shells aren't projected on, so their neighbours' counts and shares take in part of that weight.", "The empty d shell of Ca is projected on for the shares, and not for the counts.", "The d shell of Ca is wide enough to take in part of the neighbours' states, so its weight at the Fermi level can be too high."], "values": {"filled_shells": {"Al 3p": {"electrons_per_atom": 3.3, "centre_eV": -1.13, "lower_mark_eV": -3.0, "upper_mark_eV": -0.2}}, "states_at_the_fermi_level_per_eV_per_atom": 0.51, "mean_states_per_eV_per_atom_in_ranges_from_the_fermi_level": {"−1.5 to 0 eV": 0.68, "−0.3 to 0 eV": 0.7, "0 to 0.3 eV": 0.3, "0 to 1.5 eV": 0.47}, "shares_at_the_fermi_level_percent": {"Ca 3d": 43, "Al 3p": 36, "the rest": 21}, "states_at_the_fermi_level_per_eV_per_atom_of_its_element": {"Ca 3d": 0.43, "Al 3p": 0.73}}, "structure": {"cell": {"a": 5.415, "c": 3.806}, "sites": [["Ca", "2e", 0, 0.5, 0.5], ["Mg", "1a", 0, 0, 0], ["Al", "1c", 0.5, 0.5, 0]], "relaxed_in": "r²SCAN", "starting_structure": "a calculated one from the Alexandria database"}, "ground_state": {"method": "r²SCAN", "program": "our DFT code", "energy_above_hull_meV_per_atom": 49, "magnetic_order": "none"}, "notes_on_the_results": {"notes": ["Within 1.5 eV of the Fermi level the density of states, per eV and atom and averaged over about 0.1 eV, is highest (0.99) at −0.70 eV. It stays above half of that from −1.03 to +0.03 eV. Within 1.5 eV of the Fermi level it is lowest (0.26) at +0.25 eV.", "The remaining notes are on the crystal's structure and ground state.", "The crystal's relaxation began in space group Pmm2 with 4 atoms in the primitive cell, and ended within 0.03 Å of the higher symmetry of space group P4/mmm.", "Another structure of this formula, one built by analogy with a form of Ca₂MgIn, in space group Fm-3m, lies 13 meV per atom below the crystal."]}, "run_times": {"this_property": ["Our DFT code, r²SCAN single point with density of states, 2 runs (4 atoms, 441 k-points, 2,448-point k-mesh for the density of states): 69 s each on 4 vCPUs (Intel Xeon).", "Of these, the runs added for the analysis of the shells (methods run: r²SCAN) used 4.6 vCPU-minutes.", "Of these, the runs added for the analysis of the Fermi level (methods run: r²SCAN) used 4.6 vCPU-minutes.", "A calculation may also rest on runs that weren't added for it."]}}